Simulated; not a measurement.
{"formula": "ScZrIn2", "space_group": "Pmmm", "property": "altermagnetism and spin splitting", "method": {"name": "r²SCAN", "program": "dft", "known_error": "Its classing of a given order agreed with a second analysis for all 137 antiferromagnets in our tests, so it is as sure as the calculated order and structure."}, "notes": ["The remaining notes are on the crystal's structure and ground state.", "r²SCAN can give a metal moments that are too large, or that the real one lacks, and can choose the wrong order."], "caution": "The crystal's structure or ground state is in some doubt; see the notes after the results.", "values": {"is_altermagnet": false, "largest_spin_moment_within_a_sphere_μB": 0.44}, "structure": {"cell": {"a": 3.157, "b": 4.402, "c": 6.359}, "sites": [["Sc", "1a", 0, 0, 0], ["Zr", "1c", 0, 0, 0.5], ["In", "2t", 0.5, 0.5, 0.2491]], "relaxed_in": "r²SCAN", "starting_structure": "a calculated one from the Alexandria database"}, "ground_state": {"method": "r²SCAN", "program": "dft", "energy_above_hull_meV_per_atom": 11, "magnetic_order": "antiferromagnetic", "kind_of_order_is_decided_in_this_method": false}, "notes_on_the_results": {"notes": ["In the calculated order, spins are parallel out to 3.18 Å, and opposed in half of the Sc–Sc pairs at 4.40 Å and in half of the Zr–Zr pairs at 4.40 Å. The real crystal's pattern can be another.", "It isn't an altermagnet, since a translation takes one spin's atoms to the other's, which makes the two spins' bands the same at every k-point. None of the orders that were searched is one.", "The remaining notes are on the crystal's structure and ground state.", "Another structure of this formula, one from Alexandria in space group P4/mmm, lies 9 meV per atom below the crystal.", "The magnetic order is undecided, since the lowest states are too close to rank with confidence."]}}